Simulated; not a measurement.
{"formula": "Mg3Zn3As4", "space_group": "Cm", "property": "relaxed structure and formation energy", "method": {"name": "r²SCAN", "program": "dft", "known_error": "On compounds other than oxides and halides in our tests, it missed measured formation enthalpies by 0.06 eV per atom and volumes by 1.6% on average. Its competing phases and elements may have used one too. Put on one zero, their energies agreed within 0.13 meV per atom in nine of ten, but about one magnetic run in fifty ended in another state."}, "notes": ["The hull is built from a list of measured and predicted phases of these elements, in the same method. Most of those were relaxed by a learned potential and then loosely by DFT, which in a few left the potential's cell as it was.", "A label such as Mg1 counts that element's sites, in the structure's order.", "The formation energy is relative to hcp Mg, hcp Zn and black As (not its usual form)."], "values": {"formation_energy_eV_per_atom": -0.454, "energy_above_hull_meV_per_atom": 69, "cohesive_energy_eV_per_atom": 2.56, "band_gap_eV": 0.71, "gap_is_direct": true, "least_direct_gap_eV": 0.71, "density_g_per_cm3": 4.33, "volume_Å3_per_atom": 21.83, "magnetic_order": "none", "dimensions_of_bonding": 3, "is_polar": true, "nearest_neighbours_Å": {"Zn–As": 2.4, "Mg–As": 2.52}, "neighbours": {"Mg1 and Mg3": "4 As at 2.56 to 2.73 Å [MgAs₄ tetrahedron, angles 103 to 117°]", "Mg2": "4 As (2 at 2.52, 1 at 2.56 and 1 at 3.03 Å) [MgAs₄ tetrahedron, uneven bonds, angles 102 to 117°]", "Zn1 and Zn3": "4 As at 2.40 to 2.69 Å [ZnAs₄ tetrahedron, uneven bonds, angles 106 to 116°]", "Zn2": "3 As (1 at 2.40 and 2 at 2.43 Å) [ZnAs₃, with angles of 118 and 120°]", "As1": "3 Zn (1 at 2.42 and 2 at 2.43 Å) and 2 Mg at 2.56 and 2.57 Å", "As2": "3 Mg (1 at 2.62 and 2 at 2.65 Å) and 3 Zn (1 at 2.62 and 2 at 2.63 Å)", "As3": "2 Zn at 2.40 Å and 3 Mg (2 at 2.52 and 1 at 2.56 Å)", "As4": "3 Zn (2 at 2.63 and 1 at 2.69 Å) and 4 Mg (2 at 2.68, 1 at 2.73 and 1 at 3.03 Å)"}, "shortest_distances_of_other_pairs_Å": {"Mg–Zn": 3.18, "Mg–Mg": 3.22, "Zn–Zn": 3.61}, "lowest_mixture_of_other_formulas": [{"formula": "MgZn2As2", "space_group": "P-3m1", "share_of_atoms": 0.75, "formation_energy_eV_per_atom": -0.433, "structure_is_by_analogy": true}, {"formula": "Mg3As2", "space_group": "Ia-3", "share_of_atoms": 0.25, "formation_energy_eV_per_atom": -0.794, "structure_is_from": "the Materials Project"}], "energy_above_that_mixture_meV_per_atom": 69}, "structure": {"cell": {"a": 14.36, "b": 4.204, "c": 7.336, "beta": 99.7}, "sites": [["Mg", "2a", 0, 0, 0], ["Mg", "2a", 0.1414, 0, 0.3917], ["Mg", "2a", 0.4977, 0, 0.5275], ["Zn", "2a", 0.3528, 0, 0.1363], ["Zn", "2a", 0.6594, 0, 0.8981], ["Zn", "2a", 0.848, 0, 0.6285], ["As", "2a", 0.1819, 0, 0.0656], ["As", "2a", 0.4167, 0, 0.8217], ["As", "2a", 0.6788, 0, 0.5797], ["As", "2a", 0.9277, 0, 0.3213]], "relaxed_in": "r²SCAN", "before_relaxation": {"source": "a calculated one from the Alexandria database", "space_group": "Cm", "cell": {"a": 14.51, "b": 4.255, "c": 7.415, "beta": 99.75}, "sites": [["Mg", "2a", 0, 0, 0], ["Mg", "2a", 0.1394, 0, 0.3927], ["Mg", "2a", 0.4977, 0, 0.5272], ["Zn", "2a", 0.3527, 0, 0.1362], ["Zn", "2a", 0.6537, 0, 0.898], ["Zn", "2a", 0.8482, 0, 0.6264], ["As", "2a", 0.1814, 0, 0.0675], ["As", "2a", 0.4171, 0, 0.822], ["As", "2a", 0.6785, 0, 0.581], ["As", "2a", 0.9277, 0, 0.3214]]}}, "notes_on_the_results": {"notes": ["DFT reaches this structure both by itself and after a learned potential has taken the relaxation's first steps. No distortion of lower symmetry was looked for, except any that an order of spins or orbitals brings, so the crystal may be unstable against one.", "Through its 4 As, Mg1 shares edges with 1 Mg and 3 Zn, and corners with 6 Mg (Mg–As–Mg 100 to 109°) and 6 Zn. Through its 4 As, Mg2 shares edges with 3 Mg, and corners with 2 Mg (Mg–As–Mg 113°) and 10 Zn. Through its 4 As, Mg3 shares edges with 2 Mg and 3 Zn, and corners with 6 Mg (Mg–As–Mg 100 to 109°) and 5 Zn. Through its 4 As, Zn1 shares edges with 3 Mg, and corners with 7 Mg and 8 Zn (Zn–As–Zn 99 to 109°). Through its 3 As, Zn2 shares corners with 7 Mg and 5 Zn (Zn–As–Zn 98 to 120°). Through its 4 As, Zn3 shares edges with 3 Mg, and corners with 7 Mg and 7 Zn (Zn–As–Zn 98 to 109°).", "Another structure of this formula, one from the Materials Project in space group Cm too but with its atoms arranged differently, lies 15 meV per atom above the crystal.", "No moments survive from a start with parallel spins.", "The band gap is direct, at Γ.", "At its size, the gap in r²SCAN is typically 20 to 40% too narrow, by our tests, and can be under half the real one."]}, "run_times": {"relaxation_and_ground_state": ["The learned potential PET-MAD, first guess at the structure, which DFT may not use (10 atoms): 18 s on 4 vCPUs (AMD EPYC).", "r²SCAN single point, 5 runs (10 atoms): from 21 s (48 k-points, spin-polarised) to 32 s (200 k-points) on 4 vCPUs (AMD EPYC), summing to 2.3 min.", "r²SCAN relaxation (10 atoms, 80 k-points, 6 steps): 13 s on 16 vCPUs (AMD EPYC).", "r²SCAN relaxation (10 atoms, 48 k-points, 5 steps): 24 s on 4 vCPUs (AMD EPYC).", "r²SCAN single point with band energies (10 atoms, 120 k-points, bands at 196 k-points): 21 s on 16 vCPUs (AMD EPYC).", "r²SCAN single point with band energies, 2 runs (10 atoms, 120 k-points): 23 s (bands at 11 k-points) and 26 s (bands at 27 k-points) on 4 vCPUs (AMD EPYC).", "Together these used 24 vCPU-minutes."]}}